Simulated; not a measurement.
{"film": "amorphous In–Ga oxide (In:Ga = 3:1)", "defect": "an oxygen vacancy", "method": "Plane-wave PAW DFT in VASP 6.6.1, with the potentials In_d, Ga_d_GW, Zn, O and H, at 450 eV, in a periodic amorphous cell of about 72 metal atoms, made self-consistent at the one k-point (¼, ¼, ¼). Each run begins with a rough one in PBEsol, which in a charged cell gives a BRMIX warning, as it starts from neutral atoms. Every run is a single point at a structure that r²SCAN relaxed in our DFT code, in a cell that a learned potential had quenched. A defect's structure is a minimum from a search about one site. It needn't be the lowest there, nor its charge the stable one. The cell has one defect for about 100 O, and a uniform background cancels any charge. Its O are matched to the perfect film's by the least movement, which also names any vacant site, and a distance from the defect is from the nearest of that site and its H. r²SCAN and LAK are meta-GGAs, and HSE06 is a screened hybrid. A quadrupole coupling, as NMR sees it, is C_Q = eQV_zz/h, where V_zz is the largest principal value in size of the electric field gradient at the nucleus, with the atoms at rest and no spin. η is that tensor's asymmetry, from 0 to 1, and near 1 the sign of C_Q means little. Q is 2.85783 for ²H, −25.58 for ¹⁷O, 772 for ¹¹⁵In, 107 for ⁷¹Ga and 122 for ⁶⁷Zn, in mb (Pyykkö, Mol. Phys. 116, 1328, 2018), the last good to 8%. The cores are frozen, so their polarisation is left out. The atoms described are any H, any hydroxyl's O, the nearest metal to any H on metal and, where electrons are trapped, the nearby metal or pair of metals whose spheres gain most s electrons in r²SCAN. Beside an H, those must also match the metals that hold the electrons in our DFT code. If that leaves no O or no metal, the most changed one is added, which is that within 4 Å whose 1s level the defect moves most, up or down. In, Ga and Zn count as bonded to O within 2.65, 2.35 and 2.5 Å, and to H within 2.45, 2.2 and 2.25, and H to O within 1.3.", "film's_making": "The film is modelled by 8 cubic, periodic and stoichiometric cells of 180 atoms, with no surface and no hydrogen of their own. A learned potential cooled each from a melt, at 10 K/ps from 1,900 to 700 K, at no pressure. r²SCAN relaxed the cells to zero pressure, though a cube keeps a shear stress of about 1 GPa, and aged them: it put a vacancy (neutral, and +2) or a proton at each O, or a hydride beside each metal atom, relaxed, undid that and relaxed again, and kept any form that was over 0.04 eV lower with no O–O or metal–metal bond. A wider search can still find lower ones. A sputtered or ALD film isn't made so, and its structure may differ.", "known_errors": "Against PySCF's r²SCAN with all electrons in 11 small molecules, the gradients at In, Ga and Zn were on average 10 to 12% too small with the usual potentials, and 2 to 4% with semicore ones, which free the next s and p shells. With either they were about 4% too small at O, and 3% too large at H. In four cells of amorphous InGaZnO₄, semicore potentials raised In's by 10%, Ga's by 9% and Zn's by 4%. No value here is corrected for that. In five defects' cells with the usual potentials, a cutoff of 600 eV or four k-points moved an element's in r²SCAN by under 1% on average. No larger cell was tried, and no second code has repeated a film.", "lab_check": "Against seven measured couplings of Zn, Ga and O in crystalline oxides and hydroxides, r²SCAN's median miss was 20%, which misses our bar of 15%, LAK's 20% and HSE06's 18%. r²SCAN's were 20 to 26% too small at three Ga, 43% at the one Zn, and up to 17% too large at three O. With semicore potentials, which we tried afterwards, its median miss was 18%. We found none at In or H, or in a film.", "series": "Quadrupole couplings: oxygen vacancies in amorphous In–Ga oxide (In:Ga = 3:1)", "cell": {"name": "cell 4, site 145", "atoms_with_no_defect": "In54 Ga18 O108", "side_Å": 13.26, "film's_density_g/cm³": 6.51}, "charge": "+2", "metals_about_the_vacant_site_in_the_perfect_film": "In4", "atoms_within_4_Å_of_the_defect_or_described_below,_by_their_numbers_in_this_cell,_xyz_in_Å": "the vacant site: 0.00 0.00 0.00; O 96: 1.82 1.20 -0.85; O 123: -1.06 -2.03 -0.69; In 25: -1.98 -1.06 0.90; In 43: 2.45 -0.25 0.56; In 29: 0.13 1.14 -2.30; O 101: 1.49 0.46 2.18; O 148: -1.32 0.26 2.40; O 176: -1.21 2.27 -1.22; O 76: -0.25 -2.29 1.82; In 51: -0.08 1.92 2.39; In 27: 0.56 -3.16 0.11; O 116: 2.37 -2.16 -0.23; O 118: -0.97 -0.49 -3.06; O 84: -3.38 0.09 -0.03; In 38: 0.45 -0.98 3.33; O 73: 0.79 3.41 1.22; O 138: 1.72 0.11 -3.39; In 41: -3.20 1.80 -1.18; Ga 64: -1.96 -2.80 -2.07", "about_this_form": ["A wider search in r²SCAN has since found a lower form at this site and charge.", "The film doesn't go back once this defect is undone, so its changes include a lasting rearrangement."], "nuclei": [{"nucleus": "¹⁷O of atom 123", "is": "the most changed O within 4 Å", "neighbours_(and_how_many_O_each_metal_has)": "Ga at 1.82 Å (4 O), In at 2.08 Å (5 O), In at 2.13 Å (5 O)", "from_the_defect_Å": 2.39, "in_the_perfect_film": "Ga at 1.78 Å (4 O), In at 2.06 Å (6 O), In at 2.08 Å (5 O)", "moved_from_there_Å": 0.49, "in_the_perfect_film_in_r²SCAN": {"C_Q_MHz": 5.77, "η": 0.18}, "C_Q_MHz": {"r²SCAN": 4.99, "LAK": 4.63, "HSE06": 5.23}, "η": {"r²SCAN": 0.19, "LAK": 0.17, "HSE06": 0.2}}, {"nucleus": "¹¹⁵In of atom 25", "is": "the most changed metal within 4 Å", "neighbours": "O at 2.03, 2.08, 2.11, 2.12 and 2.31 Å; nearest metal In at 3.19 Å", "from_the_defect_Å": 2.42, "in_the_perfect_film": "O at 2.06, 2.07, 2.17, 2.19, 2.26 and 2.34 Å; nearest metal In at 3.12 Å", "moved_from_there_Å": 0.17, "in_the_perfect_film_in_r²SCAN": {"C_Q_MHz": -140, "η": 0.76}, "C_Q_MHz": {"r²SCAN": 230, "LAK": 226, "HSE06": 243}, "η": {"r²SCAN": 0.1, "LAK": 0.1, "HSE06": 0.1}}], "other_atoms_within_4_Å": {"columns": "the atom (and its neighbours), its distance from the defect in Å, C_Q in MHz in the perfect film in r²SCAN, the same here in r²SCAN, LAK and HSE06, and η here in r²SCAN", "rows": ["O 96 (In4) 2.34 1.86 -1.95 -1.76 -2.09 0.49", "In 43 (4 O, was 5 O) 2.52 -131 -178 -177 -188 0.62", "In 29 (5 O, was 6 O) 2.57 -102 -198 -195 -209 0.65", "O 101 (In3, was In3Ga) 2.68 2.44 3.34 3.03 3.60 0.68", "O 148 (In4) 2.75 -3.16 3.46 3.22 3.58 0.53", "O 176 (In3, was In4) 2.85 3.45 5.48 4.97 5.83 0.17", "O 76 (In4) 2.94 3.04 2.35 2.17 2.48 0.48", "In 51 (6 O) 3.07 280 322 318 338 0.49", "In 27 (5 O) 3.21 189 174 171 184 0.30", "O 116 (In4) 3.21 3.40 3.62 3.38 3.79 0.47", "O 118 (In2Ga) 3.24 3.48 4.34 4.15 4.51 0.59", "O 84 (In3) 3.38 5.38 5.17 4.78 5.42 0.47", "In 38 (6 O) 3.50 174 215 213 225 0.41", "O 73 (In4) 3.71 -1.96 -3.92 -3.62 -4.14 0.62", "O 138 (In4) 3.80 2.18 -1.67 -1.52 -1.79 0.70", "In 41 (5 O) 3.86 295 257 255 269 0.23", "Ga 64 (4 O) 4.00 -18.5 -13.1 -13.1 -13.6 0.51"]}, "run_times": ["r²SCAN ground state, with core levels and field gradients, in VASP, 2 runs (179 to 180 atoms): 552 to 716 s each on 16 vCPUs (AMD EPYC, Intel Xeon).", "LAK ground state, with core levels and field gradients, in VASP (179 atoms): 1,265 s on 16 vCPUs (AMD EPYC).", "HSE06 ground state, with core levels and field gradients, in VASP (179 atoms): 3,832 s on 16 vCPUs (AMD EPYC)."]}